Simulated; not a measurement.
{"formula": "KCuF3", "space_group": "I4/mcm", "property": "relaxed structure and formation energy", "method": {"name": "r²SCAN", "program": "dft", "known_error": "On oxides and halides in our tests, it missed measured formation enthalpies by 0.07 eV per atom and volumes by 1% on average. Its competing phases and elements may have used any of our builds. Put on one zero, their energies agreed within 0.13 meV per atom in nine of ten, but about one magnetic run in fifty ended in another state."}, "notes": ["A learned potential took the relaxation's first steps, and DFT finished it. No distortion of lower symmetry was looked for, except any that an order of spins or orbitals brings, so the crystal may be unstable against one.", "The hull is built from a list of measured and predicted phases of these elements, in the same method. Most of those were relaxed by a learned potential and then loosely by DFT, which in a few left the potential's cell as it was.", "In our tests the cohesive energies of 22 transition metals missed by 0.4 eV per atom on average, and a compound carries its elements' errors in proportion.", "A label such as F1 counts that element's sites, in the structure's order.", "The formation energy is relative to bcc K, fcc Cu and F₂ molecules.", "Its gap is called direct or indirect in the zone of the magnetic cell, which is twice as large as the crystal's primitive cell and folds its bands.", "r²SCAN can choose the wrong magnetic order, or give one to a crystal that really has none."], "caution": "Some of these results are doubtful; see the notes after them.", "values": {"formation_energy_eV_per_atom": -2.391, "energy_above_hull_meV_per_atom": 0, "cohesive_energy_eV_per_atom": 3.87, "band_gap_eV": 1.26, "gap_is_direct": false, "least_direct_gap_eV": 1.35, "density_g_per_cm3": 4.0, "volume_Å3_per_atom": 13.27, "magnetic_order": "antiferromagnetic", "kind_of_order_is_decided_in_this_method": true, "net_moment_μB_per_formula_unit": 0.0, "dimensions_of_bonding": 3, "is_polar": false, "nearest_neighbours_Å": {"Cu–F": 1.88, "K–F": 2.84}, "neighbours": {"K": "12 F (8 at 2.84 and 4 at 2.91 Å) [KF₁₂ cuboctahedron]", "Cu": "6 F (2 at 1.88, 2 at 1.95 and 2 at 2.24 Å) [CuF₆ octahedron, uneven bonds]", "F1": "2 Cu at 1.95 Å (180° apart) and 4 K at 2.91 Å", "F2": "2 Cu at 1.88 and 2.24 Å (180° apart) and 4 K at 2.84 Å"}, "shortest_distances_of_other_pairs_Å": {"K–Cu": 3.51, "K–K": 3.91, "Cu–Cu": 3.91}, "lowest_mixture_of_other_formulas": [{"formula": "K3Cu2F7", "space_group": "Ccce", "share_of_atoms": 0.8, "formation_energy_eV_per_atom": -2.49, "structure_is_by_analogy": true}, {"formula": "CuF2", "space_group": "P2_1/c", "share_of_atoms": 0.2, "formation_energy_eV_per_atom": -1.833, "structure_is_from": "the Materials Project"}], "energy_above_that_mixture_meV_per_atom": -32}, "measured": ["Measured at an unlisted temperature: a = 5.860 Å and c = 7.853 Å (Physics and Chemistry of Minerals 23, 141, 1996; COD 9006349). The relaxed volume is 1.6% smaller. In the measured cell, the relaxed fractional coordinates put every atom within 0.05 Å of its measured place.", "The measured magnetic order is antiferromagnetic, in an A-type pattern, at low temperature (quoted by Deisenhofer et al., arXiv:0809.0666, 2008).", "The measured ordered moment of its Cu atoms is 0.49 μB (quoted by Nakano et al., arXiv:2305.07189, 2023).", "The measured Néel temperature is 39 K (quoted by Deisenhofer et al., arXiv:0809.0666, 2008).", "The measured direction of the moments is in the basal plane (quoted by Goulon et al., International Journal of Molecular Sciences, 2011).", "The measured speed of spin waves is 30.39 km/s, along c (quoted by Lake et al., arXiv:cond-mat/0503128, 2005).", "A real order can be non-collinear, or repeat over a longer distance than any of the few arrangements that are calculated.", "An ordered moment that is measured by neutrons includes the orbital part, and in an antiferromagnet is lowered by zero-point fluctuations of the spins, while a calculated one is the spin within a sphere.", "Measured: volume 13.49 Å³/atom (diffraction).", "Measured: volume 13.48 Å³/atom (diffraction)."], "structure": {"cell": {"a": 5.828, "c": 7.812}, "sites": [["K", "4a", 0, 0, 0.25], ["Cu", "4d", 0, 0.5, 0], ["F", "4b", 0, 0.5, 0.25], ["F", "8h", 0.2287, 0.7287, 0]], "relaxed_in": "r²SCAN", "before_relaxation": {"source": "a measured one from the Crystallography Open Database", "space_group": "I4/mcm", "cell": {"a": 5.86, "c": 7.853}, "sites": [["K", "4a", 0, 0, 0.25], ["Cu", "4d", 0, 0.5, 0], ["F", "4b", 0, 0.5, 0.25], ["F", "8h", 0.223, 0.723, 0]]}}, "notes_on_the_results": {"notes": ["Through its 6 F, Cu shares corners with 6 Cu (Cu–F–Cu 180°). That count leaves out K.", "Another structure of this formula, in space group P4/mbm, is level with the crystal, and has nearly the same volume.", "The relaxed crystal is itself among the listed phases, one from the Materials Project, and the Materials Project or the COD lists a sample in its space group.", "Without a U, the gap in r²SCAN of a compound with moments on an open d shell can be several times too narrow."]}, "run_times": {"relaxation_and_ground_state": ["r²SCAN single point, 11 runs: from 7 s (10 atoms, 5×5×5 k-mesh, light settings) to 17 s (10 atoms, 8×8×8 k-mesh, spin-polarised) on 4 vCPUs, summing to 2.2 min.", "r²SCAN single point, 2 runs (20 atoms, spin-polarised): 11 s (64 k-points, light settings) and 12 s (150 k-points) on 16 vCPUs (AMD EPYC).", "r²SCAN relaxation, 2 runs (spin-polarised): 8 s (20 atoms, 36 k-points, 6 steps) and 12 s (10 atoms, 7×7×7 k-mesh, 8 steps) on 16 vCPUs (AMD EPYC).", "r²SCAN single point with band energies, 2 runs (20 atoms, 150 k-points, spin-polarised): 13 s (bands at 27 k-points) and 16 s (bands at 45 k-points) on 16 vCPUs (AMD EPYC).", "Together these used 28 vCPU-minutes."]}}